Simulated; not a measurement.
{"formula": "Fe2P2O7", "space_group": "P-1", "property": "electric field gradients and quadrupole couplings", "method": {"name": "r²SCAN+U (U = 2.5 eV on Fe)", "program": "dft", "known_error": "In our tests on 74 crystals, none a known magnet or with a U, 83 quadrupole couplings lay typically 10% from the measured ones, but small ones can be far off, and in four salts with nearly degenerate d orbitals Fe's Mössbauer splittings were mostly 1.6 to 3 times too large."}, "notes": ["The gradients are for atoms at rest. Vzz is the tensor's principal value of largest size. A coupling is the size of eQVzz/h, for the isotope's tabulated quadrupole moment Q (Stone, IAEA, INDC(NDS)-0833, 2021). A site's number counts its element's sites in the structure's order.", "The gradients are those of the magnetic state, whose order, uneven filling of the orbitals or slight distortion can give a site a gradient or an asymmetry that the structure's symmetry forbids. Where it makes a site's atoms differ, the largest is given. An NQR line leaves out the hyperfine field of that order, which would split it.", "The remaining notes are on the crystal's structure and ground state.", "In our tests on oxides, the gap in r²SCAN with a U missed measured ones by 0.5 eV on average, and was about as often too wide as too narrow.", "r²SCAN+U can choose the wrong magnetic order, or give one to a crystal that really has none."], "caution": "The crystal's structure or ground state is in some doubt; see the notes after the results.", "structure": {"cell": {"a": 4.503, "b": 5.253, "c": 5.525, "alpha": 103.7, "beta": 97.93, "gamma": 99.09}, "sites": [["Fe", "2i", 0.4826, 0.318, 0.6991], ["P", "2i", 0.0914, 0.784, 0.7868], ["O", "1a", 0, 0, 0], ["O", "2i", 0.2126, 0.3812, 0.3699], ["O", "2i", 0.2757, 0.9351, 0.6355], ["O", "2i", 0.2786, 0.6223, 0.9195]], "relaxed_in": "r²SCAN+U (U = 2.5 eV on Fe)", "starting_structure": "a measured one from the Crystallography Open Database"}, "values": {"sites": {"Fe": {"Vzz_1e21_V_per_m2": 15.1, "asymmetry": 0.45}, "P": {"Vzz_1e21_V_per_m2": 6.52, "asymmetry": 0.02}, "O1": {"Vzz_1e21_V_per_m2": 15.7, "asymmetry": 0.06, "Vzz_axis": "towards a neighbouring P", "isotope": "17O", "quadrupole_coupling_size_MHz": 9.73, "highest_NQR_line_MHz": 2.92}, "O2": {"Vzz_1e21_V_per_m2": 9.56, "asymmetry": 0.54, "Vzz_axis": "towards a neighbouring P", "isotope": "17O", "quadrupole_coupling_size_MHz": 5.92, "highest_NQR_line_MHz": 1.69}, "O3": {"Vzz_1e21_V_per_m2": 9.4, "asymmetry": 0.51, "Vzz_axis": "towards a neighbouring P", "isotope": "17O", "quadrupole_coupling_size_MHz": 5.82, "highest_NQR_line_MHz": 1.67}, "O4": {"Vzz_1e21_V_per_m2": 9.15, "asymmetry": 0.59, "Vzz_axis": "towards a neighbouring P", "isotope": "17O", "quadrupole_coupling_size_MHz": 5.66, "highest_NQR_line_MHz": 1.6}}}, "ground_state": {"method": "r²SCAN+U", "program": "dft", "energy_above_hull_meV_per_atom": 0, "magnetic_order": "antiferromagnetic"}, "notes_on_the_results": {"notes": ["By Löwdin's projections, O1's p orbital along the axis of Vzz holds 1.49 electrons, and the two across it 1.85 each on average; O2's p orbital along the axis of Vzz holds 1.58 electrons, and the two across it 1.81 each on average; O3's p orbital along the axis of Vzz holds 1.58 electrons, and the two across it 1.80 each on average. These counts move charge from anions to cations, so they compare only between sites with like neighbours, and to about 0.03 electron. They can explain a change of tens of percent in a gradient, but no smaller one.", "The remaining notes are on the crystal's structure and ground state.", "The electrons with a U may settle in several states, and this is the lowest that a search found in this cell."]}, "run_times": {"this_property": ["r²SCAN+U single point with electric field gradients (22 atoms, 180 k-points, spin-polarised): 16 s on 16 vCPUs (AMD EPYC).", "r²SCAN+U single point (22 atoms, 180 k-points, spin-polarised): 28 s on 16 vCPUs (AMD EPYC).", "Together these used 12 vCPU-minutes."]}}